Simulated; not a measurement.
{"formula": "YMnAl", "space_group": "Pnma", "property": "magnetic ground state among collinear orders", "method": {"name": "r²SCAN", "program": "dft", "known_error": "On metals of V to Ni other than oxides and halides in our tests, it told rightly whether a magnet has a net moment or is an antiferromagnet in 82 of 96, made strong magnets' net moments 14% too large on average, and gave moments to 13 of 22 that have no magnetic order. Its competing phases and elements may have used any of our builds. Put on one zero, their energies agreed within 0.13 meV per atom in nine of ten, but about one magnetic run in fifty ended in another state."}, "notes": ["The moments are spins alone, and a site's is that within a sphere whose radius is about 0.4 of its atom's shortest bond.", "Plain r²SCAN's moments in the antiferromagnetic metals that we tested were about right where the measured ones are large, but 1 to 2 μB too high where those are about 2 μB or less. Plain r²SCAN also gives moments, small or large, to many metals that have no magnetic order.", "r²SCAN's large moments on Mn made several metals' volumes over 5% too large in our tests."], "caution": "Some of these results are doubtful; see the notes after them.", "structure": {"cell": {"a": 7.133, "b": 4.545, "c": 7.903}, "sites": [["Y", "4c", -0.0004, 0.25, 0.2053], ["Mn", "4c", 0.3215, 0.25, 0.9235], ["Al", "4c", 0.2095, 0.25, 0.5926]], "relaxed_in": "r²SCAN", "starting_structure": "a calculated one from the Open Quantum Materials Database"}, "values": {"magnetic_order": "antiferromagnetic", "kind_of_order_is_decided_in_this_method": true, "net_moment_μB_per_formula_unit": 0.0, "site_moments_μB": {"Mn": [3.91, -3.91], "Al": [0.04, -0.04]}, "list_of_orders": [{"order": "parallel spins", "energy_meV_per_magnetic_atom": 0}, {"order": "spins opposed in half of the Mn–Mn pairs at 3.83 Å, half at 4.42 Å and half at 7.41 Å", "energy_meV_per_magnetic_atom": 1.8}, {"order": "the ground state's order (spins opposed in all of the Mn–Mn pairs at 3.83 Å, all at 4.42 Å and all at 7.41 Å)", "energy_meV_per_magnetic_atom": 4.9}, {"order": "spins opposed in all of the Mn–Mn pairs at 3.83 Å, half at 4.42 Å and none at 7.41 Å", "energy_meV_per_magnetic_atom": 33}]}, "ground_state": {"method": "r²SCAN", "program": "dft", "energy_above_hull_meV_per_atom": 48}, "notes_on_the_results": {"notes": ["By their coarse meshes of k-points, the list's energies can be several meV off.", "The crystal lies 48 meV per atom above another structure of this formula, one from the Materials Project in space group Imma.", "Spins are opposed in all of the Mn–Mn pairs at 3.62 Å and in all at 4.50 Å. The spins form alternating (011) layers, 1.4 to 2.6 Å apart.", "This is the lowest state found from 14 collinear starts. The list's distances and energies, per Mn, are from rougher runs with fewer k-points, on the structure relaxed from parallel spins. With the two compared states relaxed and with the full k-points, this state lies 15.3 meV per Mn below parallel spins. The list leaves out further states, from +45 up.", "This order ends lower than in the list, after a relaxation that shifts atoms by up to 0.13 Å."]}}